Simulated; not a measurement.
{"formula": "TlCuGaF6", "space_group": "C2", "property": "band gap", "method": {"name": "HSE06, without phonons or spin–orbit coupling, but for the values that name the coupling", "program": "dft", "known_error": "In our tests on 44 magnetic insulators of 3d metals, HSE06 missed the measured gap, mostly an edge of absorption, by 0.7 eV on average, and was usually too wide."}, "notes": ["The least direct gap is taken within one spin.", "HSE06's band edges were sought on its k-mesh, at points where the ground state's bands lie at or near their edges, and where its own levels pointed to a narrower gap. So a place that symmetry doesn't fix is usually taken from those bands, and is only rough.", "Excitations within a partly filled d shell can absorb light far below this gap.", "That is with the moments along c, and is only an estimate, since a magnet's band edges may be other states in the two methods.", "Coordinates of k are in the reciprocal axes of the conventional cell.", "The remaining notes are on the crystal's structure and ground state.", "r²SCAN can choose the wrong magnetic order, or give one to a crystal that really has none."], "caution": "The crystal's structure or ground state is in some doubt; see the notes after the results.", "values": {"band_gap_eV": 4.12, "gap_type": "indirect, but nearly direct", "valence_top_at": "near k = (0.5, 0, −0.33)", "conduction_bottom_at": "zone-boundary point k = (0, 1, 0)", "least_direct_gap_eV": 4.15, "least_direct_gap_at": "near k = (0.5, 0, −0.33)", "band_gap_with_spin_orbit_eV": 4.11, "sizes_of_the_largest_moments_within_atomic_spheres_μB": {"Cu": 0.83}}, "structure": {"cell": {"a": 5.424, "b": 8.837, "c": 6.053, "beta": 91.86}, "sites": [["Tl", "2a", 0, 0, 0], ["Cu", "2b", 0, 0.6734, 0.5], ["Ga", "2b", 0, 0.3357, 0.5], ["F", "4c", 0.118, 0.505, 0.6758], ["F", "4c", 0.1544, 0.2026, 0.6966], ["F", "4c", 0.1969, 0.8237, 0.6573]], "relaxed_in": "r²SCAN", "starting_structure": "a calculated one from the Alexandria database"}, "ground_state": {"method": "r²SCAN", "program": "dft", "energy_above_hull_meV_per_atom": 31, "band_gap_eV": 1.34, "band_gap_with_spin_orbit_eV": 1.33, "magnetic_order": "ferromagnetic", "kind_of_order_is_decided_in_this_method": false}, "notes_on_the_results": {"notes": ["Both edges belong to the minority spin.", "The gap with spin–orbit coupling is HSE06's, less the 0.01 eV that the coupling takes from the gap in r²SCAN on this structure.", "The remaining notes are on the crystal's structure and ground state.", "The magnetic order is undecided, since the lowest states are too close to rank with confidence."]}, "run_times": {"this_property": ["HSE06 single point with band energies (9 atoms, 48 k-points, bands at 5 k-points, spin-polarised): 18 s on 16 vCPUs (AMD EPYC)."]}}